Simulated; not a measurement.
{"formula": "HfZrGa2", "space_group": "Amm2", "property": "orbital make-up of the electronic states", "method": {"name": "r²SCAN, with Löwdin's projections of the states", "program": "our DFT code", "known_error": "In our tests on 61 crystals, our DFT code and VASP agreed within 0.05 eV on a centre and 1 point on a share nine times in ten, but another choice of orbitals often changes a share by 10 to 60% of itself, and typically moves a centre by 0.1 eV, or by 0.3 for an early metal's d and 0.7 for a metal's p."}, "notes": ["Our DFT code projects the states on free atoms' orbitals, made orthogonal by Löwdin's method, and our own script averages over energy, so counts and shares are approximate.", "A shell's centre is the mean energy of the middle 80% of its filled states, over all its element's atoms, and its marks are the means around their 10% and 90% points. Its count includes its share of the bonds, so a formally empty shell has one too.", "Energies are from the Fermi level, and states are counted down to −17 eV. A shell may have gaps between its marks, so its centre is a mean and needn't be a level. Weight in a distant band can pull a mark far out, and the centre too.", "Densities of states are of both spins, and are converged to about 5%, except beside narrow peaks and in dips. Those at the Fermi level are averaged over about 0.1 eV, so beside a steep edge they take in its tail.", "The rest of the states lies in shells that aren't named, such as most elements' outer s, or in no orbital, as between the atoms. Most metals' empty p shells aren't projected on, so their neighbours' counts and shares take in part of that weight.", "These states are calculated without spin–orbit coupling, which would split Hf 5d."], "values": {"filled_shells": {"Hf 5d": {"electrons_per_atom": 3.0, "centre_eV": -1.73, "lower_mark_eV": -5.7, "upper_mark_eV": -0.3}, "Zr 4d": {"electrons_per_atom": 3.0, "centre_eV": -1.64, "lower_mark_eV": -5.3, "upper_mark_eV": -0.3}, "Ga 4s": {"electrons_per_atom": 1.0, "centre_eV": -6.76, "lower_mark_eV": -9.2, "upper_mark_eV": -3.2}, "Ga 4p": {"electrons_per_atom": 2.4, "centre_eV": -2.58, "lower_mark_eV": -6.7, "upper_mark_eV": -0.9}}, "states_at_the_fermi_level_per_eV_per_atom": 0.5, "mean_states_per_eV_per_atom_in_ranges_from_the_fermi_level": {"−1.5 to 0 eV": 0.84, "−0.3 to 0 eV": 0.53, "0 to 0.3 eV": 0.5, "0 to 1.5 eV": 0.38}, "shares_at_the_fermi_level_percent": {"Zr 4d": 43, "Hf 5d": 41, "Ga 4p": 12, "the rest": 3}, "states_at_the_fermi_level_per_eV_per_atom_of_its_element": {"Hf 5d": 0.81, "Zr 4d": 0.86, "Ga 4s": 0.004, "Ga 4p": 0.12}}, "structure": {"cell": {"a": 3.797, "b": 3.918, "c": 10.134}, "sites": [["Hf", "2a", 0, 0, 0], ["Zr", "2b", 0.5, 0, 0.286], ["Ga", "2a", 0, 0, 0.7243], ["Ga", "2b", 0.5, 0, 0.5617]], "relaxed_in": "r²SCAN", "starting_structure": "a calculated one from the Alexandria database"}, "ground_state": {"method": "r²SCAN", "program": "our DFT code", "energy_above_hull_meV_per_atom": 1, "magnetic_order": "none"}, "notes_on_the_results": {"notes": ["Within 1.5 eV of the Fermi level the density of states, per eV and atom and averaged over about 0.1 eV, is highest (1.32) at −1.45 eV. It stays above half of that from −1.83 to −0.38 eV, which reaches beyond those 1.5 eV. Within 1.5 eV of the Fermi level it is lowest (0.22) at +1.25 eV."]}, "run_times": {"this_property": ["Our DFT code, r²SCAN single point with density of states (4 atoms, 900 k-points, 5,508-point k-mesh for the density of states): 25 s on 16 vCPUs (AMD EPYC)."]}}